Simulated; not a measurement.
{"material": "amorphous Hf₆₈Ba₁₉Al₁₃ oxynitride with 31% N", "nominal_atomic_percent": {"Al": 5.18, "Ba": 7.57, "Hf": 27.08, "N": 18.65, "O": 41.52}, "how_its_cells_were_made": "The learned potential PET-MAD-S 1.6 cooled 6 melts of about 101 atoms (starting temperature 4400 to 4500 K) at 97 to 99 K/ps, with its pressure corrected to DFT's, to 45% of their starting temperature, and then to 300 K in a few ps. VASP, in r²SCAN+rVV10 without spin, then relaxed each glass's atoms and volume at 0 K. Springs kept the hot anions from pairing. So fast a quench leaves more disorder than a real glass has, and the composition may really crystallise or unmix.", "cell": "Number 5 of 6. One cell's values scatter about the glass's.", "atoms_in_the_cell": {"Al": 5, "Ba": 8, "Hf": 27, "N": 19, "O": 41}, "structure": {"method": "A learned potential's quench, last relaxed in r²SCAN+rVV10 by our DFT code.", "cubic_cell_side_angstrom": 11.35, "positions_angstrom": {"Al": [[8.06, 5.23, 8.55], [3.04, 2.36, 4.7], [5.65, 1.26, 6.03], [5.22, 1.08, 10.74], [10.22, 10.07, 6.58]], "Ba": [[9.53, 2.65, 10.57], [9.26, 5.87, 2.24], [4.45, 0.16, 2.81], [6.08, 4.91, 4.79], [8.17, 9.02, 4.06], [9.02, 8.87, 9.21], [8.82, 1.49, 4.52], [0.36, 2.37, 6.76]], "Hf": [[6.71, 5.64, 10.99], [10.95, 10.23, 1.01], [0.41, 11.26, 9.38], [2.3, 2.49, 10.01], [3.01, 11.12, 7.34], [0.18, 7.51, 11.14], [1.1, 10.87, 4.4], [5.74, 8.78, 10.54], [6.39, 10.01, 6.85], [2.74, 9.89, 10.86], [0.1, 7.7, 5.27], [1.24, 5.01, 4.04], [3.57, 6.29, 10.81], [2.64, 5.29, 7.1], [0.75, 2.02, 2.49], [1.38, 8.16, 8.29], [3.53, 8.39, 5.17], [0.06, 5.22, 9.12], [6.7, 2.7, 1.4], [1.04, 4.58, 0.91], [9.53, 5.37, 6.07], [5.56, 7.44, 2.06], [2.39, 7.79, 2.33], [3.91, 3.87, 1.67], [5.8, 7.01, 7.68], [7.52, 10.88, 1.14], [5.08, 3.57, 8.21]], "N": [[4.97, 0.08, 7.26], [0.58, 9.34, 10.08], [2.82, 9.61, 8.8], [0.25, 5.42, 6.08], [10.96, 5.38, 11.08], [7.81, 4.2, 0.67], [5.35, 8.42, 6.11], [4.96, 5.6, 0.9], [3.95, 8.26, 0.39], [5.19, 6.8, 9.65], [2.64, 2.38, 2.9], [0.93, 7.03, 3.56], [0.04, 4.05, 2.75], [10.85, 9.75, 4.83], [2.01, 6.22, 8.93], [2.84, 4.16, 11.18], [4.66, 5.4, 7.09], [4.07, 7.39, 3.48], [10.65, 0.05, 7.72]], "O": [[2.58, 5.15, 2.52], [0.03, 1.37, 4.31], [11.13, 8.59, 7.14], [1.39, 9.11, 1.05], [1.88, 1.07, 8.39], [10.43, 0.19, 10.92], [6.41, 8.9, 8.57], [6.95, 1.22, 11.19], [2.11, 0.48, 10.82], [8.78, 4.08, 4.9], [0.52, 3.23, 9.26], [7.6, 6.07, 7.06], [7.02, 6.82, 3.2], [6.29, 9.64, 2.11], [8.17, 6.42, 9.75], [10.15, 8.28, 0.89], [9.59, 7.03, 4.96], [6.7, 4.29, 9.22], [8.46, 9.7, 6.68], [4.73, 10.73, 10.91], [2.31, 0.97, 5.57], [2.25, 7.28, 6.32], [9.61, 4.54, 8.09], [7.4, 1.2, 2.46], [1.78, 6.61, 0.65], [0.7, 2.59, 0.49], [9.23, 10.56, 2.02], [6.79, 0.08, 5.32], [2.96, 3.58, 8.17], [2.62, 9.61, 3.54], [6.84, 7.54, 0.39], [2.53, 3.95, 5.36], [2.21, 9.82, 6.0], [5.59, 3.6, 2.76], [10.96, 7.19, 9.17], [4.47, 2.1, 9.54], [0.7, 11.28, 2.33], [4.7, 1.92, 4.76], [7.43, 9.92, 10.81], [6.17, 2.73, 6.85], [4.76, 2.07, 0.82]]}}, "density": {"method": "The volume that VASP's r²SCAN+rVV10 gave after the learned potential's quench.", "known_error": "It was 4% from the measured density (root mean square) in 45 oxide glasses and dense films.", "g_per_cm3": 7.92}, "thermal_conductivity": {"method": "Calculated by the harmonic theory of Allen and Feldman, in r²SCAN+rVV10 without spin, by our plane-wave PAW DFT code. That relaxed the cell's atoms again at its volume, to 0.003 eV/Å, and found its force constants by perturbation theory, at 500 eV and Γ. They were interpolated to 4×4×4 wavevectors, with the long-ranged forces of the Born charges. A mode's diffusivity sums its couplings to the others by the heat flux, and we gave that sum's delta function a Gaussian's standard deviation of 1.1 meV, which is four spacings of the lower half of the modes. The modes have Bose–Einstein statistics, and the structure is frozen at every temperature. Anharmonicity, the long free paths of sound waves, any electrons' heat and a film's interfaces are left out.", "known_error": "It usually reads low, and it failed its check on films. For about 55 bulk oxide glasses at room temperature, it gave a median 0.8 of the measured value, and 0.65 to 1.1 for eight in ten. About a quarter of those were measured as diffusivities, which we multiplied by our own heat capacities. For 19 oxide and nitride films the median was 0.8 too, but that range was 0.5 to 1.6, and it predicted the changes between one laboratory's films no better than assuming none. In–Zn and In–Ga–Zn oxides read 0.45 to 0.75, and no oxide of Hf or Zr could be checked. Other temperatures are nearly unchecked, and the cold values can be much lower still, as Si₃N₄'s was at 100 K.", "at_300_k_w_per_m_k": 0.607, "along_x_y_and_z_at_300_k_w_per_m_k": [0.571, 0.658, 0.593], "by_temperature_w_per_m_k": {"100 K": 0.329, "150 K": 0.429, "200 K": 0.507, "250 K": 0.565, "300 K": 0.607, "400 K": 0.661, "500 K": 0.691, "600 K": 0.709}}, "dielectric_response": {"method": "Perturbation theory in r²SCAN+rVV10 by our DFT code, on a shifted 2×2×2 mesh, with the ions' part from the harmonic modes at Γ. One soft mode can dominate that part in a cell.", "known_error": "These weren't themselves checked against measurements. In 356 oxide cells both constants were a median 2% above those of a method in VASP, whose static constant erred by about 25% against measured oxides. That one was 1.6 to 1.8 times too high for five of nine films with much La or Zr, and only 0.4 to 0.6 of the four highest measured constants, those of Nb₂O₅, SrTa₂O₆, LaLuO₃ and a bismuth borate.", "electronic_dielectric_constant": 4.61, "static_dielectric_constant": 17.4, "mean_born_charges_e": {"Al": 2.73, "Ba": 2.92, "Hf": 4.37, "N": -2.93, "O": -2.42}}, "run_times": ["r²SCAN+rVV10 relaxation, perturbation theory with a field and Allen–Feldman sums in our DFT code (100 atoms): 876 s on 16 vCPUs (AMD EPYC)."]}